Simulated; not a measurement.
{"formula": "K2CrO4", "space_group": "Pnma", "property": "band gap under pressure", "method": {"name": "r²SCAN, from cells of slightly less and more volume with the shape and atoms relaxed, at 0 K", "program": "dft", "known_error": "In our tests of r²SCAN on nine mostly stiff crystals without moments, the gap's dE/d ln V was on average 1.0 eV from the measured one and its dE/dP 7 meV per GPa, though a soft crystal's error per GPa can be many times that."}, "notes": ["The remaining notes are on the crystal's structure and ground state.", "In a chromate or an alkali metal's vanadate, the gap in r²SCAN can be too wide, as four were by 15 to 23% in our tests."], "caution": "Some of these results are doubtful; see the notes after them.", "structure": {"cell": {"a": 7.633, "b": 5.856, "c": 10.348}, "sites": [["K", "4c", 0.0128, 0.25, 0.198], ["K", "4c", 0.3364, 0.25, 0.9153], ["Cr", "4c", 0.2712, 0.25, 0.5781], ["O", "4c", 0.2001, 0.25, 0.4279], ["O", "4c", 0.4855, 0.25, 0.5813], ["O", "8d", 0.1959, 0.0214, 0.651]], "relaxed_in": "r²SCAN", "starting_structure": "a measured one from the Crystallography Open Database"}, "values": {"gap_slope_with_pressure_meV_per_GPa": -1.9, "gap_slope_with_log_volume_eV": 0.06, "least_direct_gap_slope_with_log_volume_eV": 0.06, "hydrostatic_bulk_modulus_GPa": 29.8}, "measured": ["Measured: bulk modulus 26 GPa."], "ground_state": {"method": "r²SCAN", "program": "dft", "energy_above_hull_meV_per_atom": 0, "band_gap_eV": 3.34, "magnetic_order": "none"}, "notes_on_the_results": {"notes": ["With 2% less and more volume (steps of 0.02 in ln V), and the shape and atoms relaxed, the pressure changes by +0.63 and −0.56 GPa, which is a bulk modulus of 29.8 GPa. Each 1% of volume changes a by 0.23%, b by 0.42% and c by 0.35%.", "The r²SCAN gap changes by −1 meV when squeezed and by +1 meV when stretched, so dE/d ln V is 0.06 eV and dE/dP is −1.9 meV per GPa.", "The gap stays direct, so the least direct gap has nearly the same slope.", "In this method a strain lowers the structure's energy, so it is mechanically unstable, and these results are for it with its symmetry kept.", "A slope of under 1 eV in the volume is within the method's error, so even its sign is unsure."]}, "run_times": {"this_property": ["r²SCAN relaxation in a fixed cell, 6 runs (28 atoms, 90 k-points): from 21 s (3 steps) to 38 s (5 steps) on 16 vCPUs (AMD EPYC), summing to 2.7 min.", "r²SCAN single point with band energies, 3 runs (28 atoms, 24 k-points, bands at 52 k-points): 8 to 17 s each on 16 vCPUs (AMD EPYC), summing to 38 s.", "Together these used 53 vCPU-minutes."]}}